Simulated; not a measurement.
{"formula": "Mg6ZrO8", "space_group": "Fm-3m", "property": "point defect", "of": {"defect": "Al on Zr's site"}, "method": {"name": "r²SCAN supercell at one k-point, searched from several starting structures in PBEsol, relaxed in VASP, given its energies by single points in our DFT code, corrected for its size, and set against HSE06's band edges", "program": "VASP 6.6.1 for the supercells' structures, with our DFT code for their energies, our DFT code for the band edges and the permittivity, and pydefect 0.10.1 for the correction", "known_error": "Twenty-four acceptors' levels were 0.26 eV from measured ones on average, and mostly too deep, and localised holes were up to 0.8 eV too deep; formation energies were 0.5 eV off for Schottky and Frenkel pairs, nearly all in halides, and a like calculation of neutral oxygen vacancies was 0.8 eV off. All those tests but the oxygen vacancies' had VASP's energies for the supercells, and not our DFT code's. The cells weren't relaxed again in our DFT code, which would usually change the energies only slightly. A capture's relaxation and emission peak are more sensitive to that."}, "notes": ["Charges from +1 to −1 were calculated, in a supercell of 90 atoms whose images lie 10.5 Å apart. There, at one mean-value k-point, away from Γ, VASP relaxed nine defect structures with PBEsol, and then, with r²SCAN, the best at each charge that the defect held. A relaxation stops, often at its first step in the second functional, once it is predicted to gain under 4 meV more in the first or 8 meV in the second, and that gain is counted. One that runs out of steps may have up to 50 meV left. The size correction (after Kumagai and Oba) uses a static permittivity of 12.2.", "The remaining notes are on the crystal's structure and ground state.", "The gap in r²SCAN is typically 20 to 30% too narrow, by our tests."], "caution": "Some of these results are doubtful; see the notes after them.", "values": {"host_band_gap_eV": 6.21, "stable_charges": [0, -1], "further_charges_may_be_stable": true, "transition_levels": [{"charges": "0/-1", "above_valence_band_eV": 1.48, "below_conduction_band_eV": 4.74, "kind": "hole localised at the defect"}], "formation_energy_with_fermi_level_at_valence_band_top_eV": {"+1": null, "0": -0.28, "-1": 1.19}, "formation_energy_with_fermi_level_in_mid_gap_eV": -1.92, "growth_for_these_energies": {"favours_the_defect": "most", "chemical_potentials_from_elements_at_0_K_eV": {"Al": -6.77, "Zr": -9.03}, "in_equilibrium_with": ["the phases into which the crystal would decompose, in its place", "O₂ gas at 1000 K and 1 bar", "solid MgO from the Materials Project", "solid ZrO₂ from the Materials Project", "solid MgAl₂O₄ from the Materials Project"]}, "unpaired_electrons": {"0": 1, "-1": 0}, "capture_of_a_carrier": {"charge_before": 0, "captures": "electron", "zero_phonon_line_eV": 4.74, "relaxation_energy_eV": 1.61, "mean_phonon_energy_meV": 62, "huang_rhys_factor": 25.9, "classical_barrier_to_nonradiative_capture_eV": 1.53, "emission_peak_if_radiative_eV": 3.13, "emission_width_at_300_K_eV": 0.81}}, "structure": {"cell": {"a": 8.577}, "sites": [["Mg", "24d", 0, 0.25, 0.25], ["Zr", "4a", 0, 0, 0], ["O", "8c", 0.25, 0.25, 0.25], ["O", "24e", 0.2404, 0, 0]], "relaxed_in": "r²SCAN", "starting_structure": "a guess, made by putting other elements into a structure that a learned potential had relaxed, and scaling its cell"}, "ground_state": {"method": "r²SCAN", "program": "our DFT code", "energy_above_hull_meV_per_atom": 139, "magnetic_order": "none"}, "notes_on_the_results": {"notes": ["The perfect crystal gains by a distortion that a defect or a carrier set off in another calculation, so it is probably unstable at 0 K, and these numbers are for the undistorted form.", "Its formation energy is below zero at every Fermi level, so either the crystal takes up this defect in bulk, or a competing phase that would limit it isn't listed.", "Aligned by the mean electrostatic potential, HSE06's valence-band top lies 0.87 eV below r²SCAN's, and its conduction-band bottom 0.06 eV above r²SCAN's, whose gap is 5.28 eV with the supercell's settings. Unless it is said below, a deep level stays put while those edges move, so its depth changes by that edge's shift.", "The formation energies and levels are from single points in our DFT code with r²SCAN, at the same k-point, on the structures that VASP relaxed: the perfect cell's and the defect's at charges of +1 and −1, and also as the trapped hole distorts it. The elements' energies are our DFT code's too, as the chemical potentials are. The structures, the spins, the orbitals that decide which states count and the relaxation that follows a capture are VASP's. So are r²SCAN's own gap and band edges above, and the energy by which the perfect crystal traps a carrier, which therefore compares only roughly with the energies here.", "At the level (0/−1) the hole is localised on a single O (one with 1 Al and 4 Mg neighbours). Its energy is taken from the orbital that it empties, in the distorted cell with that orbital filled, since r²SCAN would spread it out, and moves with the valence-band top from r²SCAN to HSE06. It isn't known whether the defect can turn positive, since no starting structure put a second hole into the first one's distortion.", "At a charge of −1, it has 6 O at 1.92 Å, where Zr had 6 O at 2.06 Å. At a charge of 0 the defect has the localised hole. 78% of its orbital is on one O. The O's bond to Al, of 1.92 Å, lengthens by 0.38 Å, and its 4 bonds to Mg, of 2.09 Å, lengthen by 0.08 Å. The O moves 0.24 Å relative to those neighbours.", "At a charge of +1 it or the atoms near it can rearrange, but the best such structure that was found didn't come out stable: it has 6 O at 1.79 to 1.92 Å, where Zr had 6 O at 2.06 Å.", "These energies put the crystal 139 meV per atom above its competing phases of other formulas, so it is taken as level with them, which narrows the chemical potentials' range or fixes them.", "At a charge of 0 the defect can capture an electron from the conduction-band bottom, which frees 4.74 eV. The atoms then move, by 1.8 amu^½ Å in mass-weighted distance, and give 1.61 eV to phonons, so the emission peaks at 3.13 eV. Of that relaxation, 0.46 eV is the correction for the cell's size, mostly for the ions' polarisation beyond it. The motion and its forces are only those within the cell. By the forces that set off that motion, the phonons' mean energy is 62 meV, and so the Huang–Rhys factor is 26. That makes the band 0.74 eV wide at half its height in the cold, and 0.81 eV at 300 K. The two states' parabolas cross 1.5 eV up, which is the classical barrier to capture without light. Any error in HSE06's gap passes into these energies. Stiff modes rule the phonons' mean energy, so the Huang–Rhys factor is a lower bound. The electron is taken from its band's edge, though by this method it first traps itself in this crystal, by 0.56 eV, which would lower the zero-phonon line by as much. In our tests in GaN, this method's emission peaks were 0.15 to 0.9 eV too low.", "By this method a hole also traps itself in the perfect crystal, by 0.58 eV, so no more than the rest of its depth binds it to the defect.", "O₂ is taken as no richer than at 1000 K and 1 bar, and all else is at 0 K. With the Fermi level less than 5.02 eV below the conduction-band bottom its energy is below zero, so it would form until it had pushed the Fermi level back. No growth is in equilibrium with so unstable a crystal. Its own atoms' chemical potentials are on average 0.14 eV higher than those that are used, and one element's may be many times that, which would shift the formation energies, but not the levels.", "Only the nearest neighbours are listed, so longer bonds may be left out. HSE06 often makes so wide a gap too narrow, by a few tenths of an eV or, in the widest, by over 2 eV, so levels may lie further from one edge or both than is given, and one just inside the true gap may be missed. The edges' error also passes into the formation energies of charged states, and of those with a shallow or localised carrier.", "With two or more holes, this defect may have a lower structure than the search found, since two O atoms can then bond, and not every pair was tried. So the values that this is likeliest to change aren't given, and the others are for the structures that were found."]}, "run_times": {"this_property": ["Our DFT code, r²SCAN single point (15 atoms, 4×4×4 k-mesh): 4 s on 4 vCPUs (AMD EPYC).", "Our DFT code, HSE06 single point with band energies (15 atoms, 3×3×3 k-mesh, bands at 1 k-point): 13 s on 16 vCPUs (AMD EPYC).", "Our DFT code, r²SCAN single point with band energies (15 atoms, 5×5×5 k-mesh, bands at 4 k-points): 6 s on 4 vCPUs (AMD EPYC).", "Our DFT code, r²SCAN DFPT Γ-point phonons, permittivity and Born charges with their ground state (15 atoms, 4×4×4 k-mesh, further k-points of its own for the field's response): 17 s on 16 vCPUs (AMD EPYC).", "pydefect, finite-size charge corrections, 15 runs: 2 to 4 s each on 4 vCPUs (AMD EPYC), summing to 34 s.", "Our DFT code, r²SCAN single point, 4 runs (90 atoms, 1 k-point): from 23 s to 39 s (charged cell) on 4 vCPUs (Intel Xeon), summing to 2.0 min.", "Our DFT code, r²SCAN single point with band energies (15 atoms, 5×5×5 k-mesh, bands at 16 k-points): 8 s on 4 vCPUs (Intel Xeon).", "Its runs, timed or not, include those on the perfect crystal, and any on an element, but not those behind its hull of competing phases."]}}